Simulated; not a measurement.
{"series": "chd* → cyclo[CH2CHCHCHCHCH]* + H* (chd is 1,3-cyclohexadiene, C6H8), on the clean faces of conductors", "what_changes": "the face", "about": "These values are gathered from the members' own records, and the series may have further members that aren't given here. A pair of members is compared in the methods that have both. The methods disagree on it if two put it in opposite orders, each by more than any stated margin, and it's otherwise too close to tell if one is within that margin. Signs are counted likewise. A percentage is null where the mean size is within the margin. Agreement between methods doesn't show that they're right.", "quantities": [{"quantity": "the reaction's energy, in eV", "methods_and_checks": ["Plane-wave PAW DFT. rev-vdW-DF2 made the structures and vibrations, from starts that learned potentials proposed, and r²SCAN+rVV10, optB88-vdW and RPBE are single points on those structures. optB88-vdW is close kin to rev-vdW-DF2, so their agreement shows little, and RPBE has no dispersion, so it binds large fragments too weakly. A star marks what is adsorbed. Each fragment is alone in its cell on a clean face, where a film that grows is crowded and rough. Energies are electronic, with no zero-point energy unless they say so. Against 9 binding energies of H, O and small molecules on Ru, Rh and Ir, derived from measurements, the mean absolute error was 0.33 eV (29% of the mean size) in rev-vdW-DF2, 0.49 (43%) in r²SCAN+rVV10, 0.33 (29%) in optB88-vdW and 0.29 (25%) in RPBE. In rev-vdW-DF2, all of them were too strong. RPBE's error is mostly that of NH₃ and two alkanes, which it binds too weakly or not at all. In rev-vdW-DF2, 7 differences between them of over 0.2 eV (0.61 on average) were 25% off, and 100% had the right sign. So rev-vdW-DF2 missed our pass mark (0.2 eV and 25%, with differences under 50% off and 85% right in sign). Trends between faces are barely tested. No measured case had a halogen, a precursor or a large ligand, or was on Mo or a compound."], "members": [{"member": "Al₃Ti(110)", "rev-vdW-DF2": 0.13, "r²SCAN+rVV10": 0.1, "optB88-vdW": 0.13, "RPBE": 0.23}, {"member": "C49-TiSi₂(021)", "note": "cyclo[CH2CHCHCHCHCH]* moves an atom of the slab by 1.41 Å, so it doesn't simply lie on the face as that was cut.", "rev-vdW-DF2": -0.03, "r²SCAN+rVV10": -0.1, "optB88-vdW": -0.04, "RPBE": 0.29}, {"member": "C54-TiSi₂(111)", "rev-vdW-DF2": 0.21, "r²SCAN+rVV10": 0.22, "optB88-vdW": 0.2, "RPBE": 0.17}, {"member": "C54-TiSi₂(131)", "rev-vdW-DF2": 0.09, "r²SCAN+rVV10": 0.16, "optB88-vdW": 0.14, "RPBE": 0.32}, {"member": "Co(0001)", "rev-vdW-DF2": -0.52, "r²SCAN+rVV10": -0.55, "optB88-vdW": -0.48, "RPBE": -0.37}, {"member": "CsCl-type RuSi(110)", "rev-vdW-DF2": 0.16, "r²SCAN+rVV10": 0.17, "optB88-vdW": 0.19, "RPBE": 0.33}, {"member": "Cu(111)", "rev-vdW-DF2": 0.03, "r²SCAN+rVV10": -0.22, "optB88-vdW": 0.16, "RPBE": 0.4}, {"member": "Ir(100)", "rev-vdW-DF2": -0.93, "r²SCAN+rVV10": -1.1, "optB88-vdW": -0.86, "RPBE": -0.76}, {"member": "Ir(111)", "rev-vdW-DF2": -0.48, "r²SCAN+rVV10": -0.6, "optB88-vdW": -0.42, "RPBE": -0.35}, {"member": "Ir(211)", "rev-vdW-DF2": -0.51, "r²SCAN+rVV10": -0.62, "optB88-vdW": -0.42, "RPBE": -0.27}, {"member": "Mo(110)", "rev-vdW-DF2": -0.6, "r²SCAN+rVV10": -0.64, "optB88-vdW": -0.58, "RPBE": -0.53}, {"member": "Mo(111)", "rev-vdW-DF2": -0.18, "r²SCAN+rVV10": -0.21, "optB88-vdW": -0.21, "RPBE": -0.17}, {"member": "Mo(321)", "rev-vdW-DF2": -0.51, "r²SCAN+rVV10": -0.59, "optB88-vdW": -0.44, "RPBE": -0.33}, {"member": "Mo₃Si(110)", "rev-vdW-DF2": 0.13, "r²SCAN+rVV10": 0.11, "optB88-vdW": 0.27, "RPBE": 0.36}, {"member": "Mo₅Si₃(110)", "rev-vdW-DF2": 0.16, "r²SCAN+rVV10": 0.19, "optB88-vdW": 0.16, "RPBE": 0.3}, {"member": "Ni(111)", "rev-vdW-DF2": -0.55, "r²SCAN+rVV10": -0.64, "optB88-vdW": -0.47, "RPBE": -0.35}, {"member": "Pt(111)", "rev-vdW-DF2": -0.36, "r²SCAN+rVV10": -0.49, "optB88-vdW": -0.24, "RPBE": -0.14}, {"member": "Rh(100)", "rev-vdW-DF2": -0.64, "r²SCAN+rVV10": -0.72, "optB88-vdW": -0.59, "RPBE": -0.49}, {"member": "Rh(111)", "rev-vdW-DF2": -0.62, "r²SCAN+rVV10": -0.73, "optB88-vdW": -0.52, "RPBE": -0.45}, {"member": "Rh(211)", "rev-vdW-DF2": -0.32, "r²SCAN+rVV10": -0.4, "optB88-vdW": -0.24, "RPBE": -0.09}, {"member": "Ru(0001)", "rev-vdW-DF2": -0.78, "r²SCAN+rVV10": -0.83, "optB88-vdW": -0.72, "RPBE": -0.64}, {"member": "Ru(10-11)", "rev-vdW-DF2": -0.67, "r²SCAN+rVV10": -0.71, "optB88-vdW": -0.68, "RPBE": -0.65}, {"member": "Ru(10-15)", "rev-vdW-DF2": -0.41, "r²SCAN+rVV10": -0.49, "optB88-vdW": -0.36, "RPBE": -0.31}, {"member": "RuAl(100)", "rev-vdW-DF2": 0.14, "r²SCAN+rVV10": 0.38, "optB88-vdW": 0.06, "RPBE": 0.17}, {"member": "RuAl(110)", "rev-vdW-DF2": -0.49, "r²SCAN+rVV10": -0.67, "optB88-vdW": -0.38, "RPBE": -0.34}, {"member": "TiN(100)", "rev-vdW-DF2": 0.23, "r²SCAN+rVV10": 0.0, "optB88-vdW": 0.15, "RPBE": 0.31}, {"member": "TiSi(210)", "rev-vdW-DF2": 0.32, "r²SCAN+rVV10": 0.38, "optB88-vdW": 0.39, "RPBE": 0.55}, {"member": "Ti₅Si₃(0001)", "note": "chd* has no spin in r²SCAN+rVV10, which would make the slab a stronger magnet. Its energy includes rev-vdW-DF2's change with spin less the clean slab's, of -0.02 eV. chd* had the program's warning on its electronic state: unconfirmed state. cyclo[CH2CHCHCHCHCH]* has no spin in r²SCAN+rVV10, which would make the slab a stronger magnet. Its energy includes rev-vdW-DF2's change with spin less the clean slab's, of -0.01 eV. cyclo[CH2CHCHCHCHCH]* had the program's warning on its electronic state: unconfirmed state. H* has no spin in r²SCAN+rVV10, which would make the slab a stronger magnet. Its energy includes rev-vdW-DF2's change with spin less the clean slab's, of -0.03 eV. H* had the program's warning on its electronic state: changed order, unconfirmed state.", "rev-vdW-DF2": -0.99, "r²SCAN+rVV10": -1.07, "optB88-vdW": -0.93, "RPBE": -0.81}, {"member": "W(110)", "rev-vdW-DF2": -0.61, "r²SCAN+rVV10": -0.75, "optB88-vdW": -0.53, "RPBE": -0.51}, {"member": "hexagonal MoSi₂(10-11)", "rev-vdW-DF2": 0.24, "r²SCAN+rVV10": 0.18, "optB88-vdW": 0.28, "RPBE": 0.57}, {"member": "tetragonal MoSi₂(110)", "rev-vdW-DF2": 0.35, "r²SCAN+rVV10": 0.45, "optB88-vdW": 0.34, "RPBE": 0.45}, {"member": "tetragonal MoSi₂(112)", "rev-vdW-DF2": 0.1, "r²SCAN+rVV10": 0.08, "optB88-vdW": 0.08, "RPBE": 0.16}, {"member": "tetragonal WSi₂(112)", "rev-vdW-DF2": 0.03, "r²SCAN+rVV10": 0.01, "optB88-vdW": 0.01, "RPBE": 0.09}, {"member": "β-Mo₂N(001)", "rev-vdW-DF2": -0.24, "r²SCAN+rVV10": -0.28, "optB88-vdW": -0.23, "RPBE": -0.07}, {"member": "γ-TiAl(110)", "rev-vdW-DF2": -0.31, "r²SCAN+rVV10": -0.33, "optB88-vdW": -0.31, "RPBE": -0.1}], "agreement": {"margin": 0.05, "all methods but RPBE": {"on_each_member's_sign": {"agree": 31, "disagree": 1, "too_close_to_tell": 3}, "on_each_pair's_order": {"agree": 493, "disagree": 27, "too_close_to_tell": 75}}, "all methods": {"on_each_member's_sign": {"agree": 31, "disagree": 2, "too_close_to_tell": 2}, "on_each_pair's_order": {"agree": 473, "disagree": 46, "too_close_to_tell": 76}}, "r²SCAN+rVV10 against rev-vdW-DF2": {"on_each_member's_sign": {"agree": 31, "disagree": 0, "too_close_to_tell": 4}, "on_each_pair's_order": {"agree": 516, "disagree": 10, "too_close_to_tell": 69}, "mean_difference": -0.0537, "mean_absolute_difference_as_percent_of_the_mean_size": 22.3, "mean_absolute_difference_in_changes_between_members_as_percent_of_their_mean_size": 22.3}, "optB88-vdW against rev-vdW-DF2": {"on_each_member's_sign": {"agree": 32, "disagree": 0, "too_close_to_tell": 3}, "on_each_pair's_order": {"agree": 514, "disagree": 4, "too_close_to_tell": 77}, "mean_difference": 0.0383, "mean_absolute_difference_as_percent_of_the_mean_size": 14.4, "mean_absolute_difference_in_changes_between_members_as_percent_of_their_mean_size": 14.1}, "RPBE against rev-vdW-DF2": {"on_each_member's_sign": {"agree": 32, "disagree": 0, "too_close_to_tell": 3}, "on_each_pair's_order": {"agree": 498, "disagree": 20, "too_close_to_tell": 77}, "mean_difference": 0.154, "mean_absolute_difference_as_percent_of_the_mean_size": 41.9, "mean_absolute_difference_in_changes_between_members_as_percent_of_their_mean_size": 23.2}}}, {"quantity": "the barrier, as the rise from the reactants to the highest of them, the top and the products, in eV", "methods_and_checks": ["Plane-wave PAW DFT. rev-vdW-DF2 made the structures and vibrations, from starts that learned potentials proposed, and r²SCAN+rVV10, optB88-vdW and RPBE are single points on those structures. optB88-vdW is close kin to rev-vdW-DF2, so their agreement shows little, and RPBE has no dispersion, so it binds large fragments too weakly. A star marks what is adsorbed. Each fragment is alone in its cell on a clean face, where a film that grows is crowded and rough. Energies are electronic, with no zero-point energy unless they say so. Against 15 barriers of small molecules on Ru, Rh, Ir and NiAl, derived from measurements (three are those of functionals that match molecular beams, one of them RPBE), the mean absolute error was 0.41 eV (46% of the mean size) in rev-vdW-DF2, 0.50 (55%) in r²SCAN+rVV10, 0.35 (39%) in optB88-vdW and 0.16 (18%) in RPBE. On average rev-vdW-DF2 put the 7 from the gas 0.56 eV (77%) too low, the 5 splittings on the surface 0.29 eV (31%) too low and the 3 recombinations 0.28 eV (22%) too high. In rev-vdW-DF2, 29 differences between them of over 0.2 eV (0.87 on average) were 58% off, and 86% had the right sign. So rev-vdW-DF2 missed our pass mark (0.2 eV and 25%, with differences under 50% off and 85% right in sign). RPBE met it. Trends between faces are barely tested. No measured case had a halogen, a precursor or a large ligand, or was on Mo or a silicide."], "members": [{"member": "Al₃Ti(110)", "rev-vdW-DF2": 0.88, "r²SCAN+rVV10": 0.9, "optB88-vdW": 0.96, "RPBE": 1.04}, {"member": "C49-TiSi₂(021)", "note": "cyclo[CH2CHCHCHCHCH]* moves an atom of the slab by 1.41 Å, so it doesn't simply lie on the face as that was cut.", "rev-vdW-DF2": 0.98, "r²SCAN+rVV10": 1.06, "optB88-vdW": 0.97, "RPBE": 0.89}, {"member": "C54-TiSi₂(111)", "rev-vdW-DF2": 0.74, "r²SCAN+rVV10": 0.77, "optB88-vdW": 0.79, "RPBE": 0.73}, {"member": "C54-TiSi₂(131)", "rev-vdW-DF2": 0.54, "r²SCAN+rVV10": 0.6, "optB88-vdW": 0.58, "RPBE": 0.71}, {"member": "Co(0001)", "rev-vdW-DF2": 0.12, "r²SCAN+rVV10": 0.08, "optB88-vdW": 0.2, "RPBE": 0.25}, {"member": "CsCl-type RuSi(110)", "rev-vdW-DF2": 0.89, "r²SCAN+rVV10": 0.97, "optB88-vdW": 0.91, "RPBE": 0.97}, {"member": "Cu(111)", "rev-vdW-DF2": 0.7, "r²SCAN+rVV10": 0.54, "optB88-vdW": 0.84, "RPBE": 1.06}, {"member": "Ir(100)", "rev-vdW-DF2": 0.12, "r²SCAN+rVV10": 0.04, "optB88-vdW": 0.19, "RPBE": 0.24}, {"member": "Ir(111)", "rev-vdW-DF2": 0.44, "r²SCAN+rVV10": 0.4, "optB88-vdW": 0.53, "RPBE": 0.56}, {"member": "Ir(211)", "rev-vdW-DF2": 0.52, "r²SCAN+rVV10": 0.47, "optB88-vdW": 0.62, "RPBE": 0.72}, {"member": "Mo(110)", "rev-vdW-DF2": 0.24, "r²SCAN+rVV10": 0.27, "optB88-vdW": 0.27, "RPBE": 0.29}, {"member": "Mo(111)", "rev-vdW-DF2": 0.27, "r²SCAN+rVV10": 0.31, "optB88-vdW": 0.33, "RPBE": 0.35}, {"member": "Mo(321)", "rev-vdW-DF2": 0.49, "r²SCAN+rVV10": 0.51, "optB88-vdW": 0.63, "RPBE": 0.82}, {"member": "Mo₃Si(110)", "rev-vdW-DF2": 0.73, "r²SCAN+rVV10": 0.74, "optB88-vdW": 0.88, "RPBE": 0.89}, {"member": "Mo₅Si₃(110)", "rev-vdW-DF2": 1.01, "r²SCAN+rVV10": 1.1, "optB88-vdW": 0.98, "RPBE": 0.9}, {"member": "Ni(111)", "rev-vdW-DF2": 0.15, "r²SCAN+rVV10": 0.11, "optB88-vdW": 0.26, "RPBE": 0.3}, {"member": "Pt(111)", "rev-vdW-DF2": 0.64, "r²SCAN+rVV10": 0.6, "optB88-vdW": 0.75, "RPBE": 0.81}, {"member": "Rh(100)", "rev-vdW-DF2": 0.18, "r²SCAN+rVV10": 0.16, "optB88-vdW": 0.25, "RPBE": 0.29}, {"member": "Rh(111)", "note": "The saddle's mode hardly changes the reacting C–H distance, so it's mainly another motion, such as a turn, a slide or an approach to the slab.", "rev-vdW-DF2": 0.29, "r²SCAN+rVV10": 0.28, "optB88-vdW": 0.32, "RPBE": 0.31}, {"member": "Rh(211)", "rev-vdW-DF2": 0.42, "r²SCAN+rVV10": 0.4, "optB88-vdW": 0.52, "RPBE": 0.6}, {"member": "Ru(0001)", "rev-vdW-DF2": 0.02, "r²SCAN+rVV10": 0.02, "optB88-vdW": 0.09, "RPBE": 0.1}, {"member": "Ru(10-11)", "rev-vdW-DF2": 0.0, "r²SCAN+rVV10": 0.03, "optB88-vdW": 0.0, "RPBE": 0.0}, {"member": "Ru(10-15)", "rev-vdW-DF2": 0.24, "r²SCAN+rVV10": 0.23, "optB88-vdW": 0.32, "RPBE": 0.35}, {"member": "RuAl(100)", "note": "The top had the program's warning on its electronic state: density in vacuum.", "rev-vdW-DF2": 1.09, "r²SCAN+rVV10": 1.2, "optB88-vdW": 1.07, "RPBE": 1.1}, {"member": "RuAl(110)", "rev-vdW-DF2": 0.17, "r²SCAN+rVV10": 0.0, "optB88-vdW": 0.29, "RPBE": 0.29}, {"member": "TiN(100)", "rev-vdW-DF2": 1.03, "r²SCAN+rVV10": 1.03, "optB88-vdW": 1.11, "RPBE": 1.16}, {"member": "TiSi(210)", "rev-vdW-DF2": 0.56, "r²SCAN+rVV10": 0.64, "optB88-vdW": 0.64, "RPBE": 0.77}, {"member": "Ti₅Si₃(0001)", "note": "chd* has no spin in r²SCAN+rVV10, which would make the slab a stronger magnet. Its energy includes rev-vdW-DF2's change with spin less the clean slab's, of -0.02 eV. chd* had the program's warning on its electronic state: unconfirmed state. cyclo[CH2CHCHCHCHCH]* has no spin in r²SCAN+rVV10, which would make the slab a stronger magnet. Its energy includes rev-vdW-DF2's change with spin less the clean slab's, of -0.01 eV. cyclo[CH2CHCHCHCHCH]* had the program's warning on its electronic state: unconfirmed state. H* has no spin in r²SCAN+rVV10, which would make the slab a stronger magnet. Its energy includes rev-vdW-DF2's change with spin less the clean slab's, of -0.03 eV. H* had the program's warning on its electronic state: changed order, unconfirmed state. The top has no spin in r²SCAN+rVV10, which would make the slab a stronger magnet. Its energy includes rev-vdW-DF2's change with spin less the clean slab's, of -0.02 eV. The top had the program's warning on its electronic state: unconfirmed state.", "rev-vdW-DF2": 0.77, "r²SCAN+rVV10": 0.79, "optB88-vdW": 0.79, "RPBE": 0.78}, {"member": "W(110)", "rev-vdW-DF2": 0.22, "r²SCAN+rVV10": 0.26, "optB88-vdW": 0.22, "RPBE": 0.22}, {"member": "hexagonal MoSi₂(10-11)", "rev-vdW-DF2": 1.14, "r²SCAN+rVV10": 1.22, "optB88-vdW": 1.22, "RPBE": 1.35}, {"member": "tetragonal MoSi₂(110)", "rev-vdW-DF2": 1.02, "r²SCAN+rVV10": 1.17, "optB88-vdW": 0.97, "RPBE": 0.94}, {"member": "tetragonal MoSi₂(112)", "rev-vdW-DF2": 1.44, "r²SCAN+rVV10": 1.53, "optB88-vdW": 1.41, "RPBE": 1.35}, {"member": "tetragonal WSi₂(112)", "rev-vdW-DF2": 1.41, "r²SCAN+rVV10": 1.5, "optB88-vdW": 1.38, "RPBE": 1.23}, {"member": "β-Mo₂N(001)", "rev-vdW-DF2": 0.61, "r²SCAN+rVV10": 0.6, "optB88-vdW": 0.62, "RPBE": 0.76}, {"member": "γ-TiAl(110)", "rev-vdW-DF2": 0.78, "r²SCAN+rVV10": 0.83, "optB88-vdW": 0.83, "RPBE": 1.02}], "agreement": {"margin": 0.05, "all methods but RPBE": {"on_each_member's_sign": {"agree": 31, "disagree": 0, "too_close_to_tell": 4}, "on_each_pair's_order": {"agree": 510, "disagree": 8, "too_close_to_tell": 77}}, "all methods": {"on_each_member's_sign": {"agree": 31, "disagree": 0, "too_close_to_tell": 4}, "on_each_pair's_order": {"agree": 475, "disagree": 32, "too_close_to_tell": 88}}, "r²SCAN+rVV10 against rev-vdW-DF2": {"on_each_member's_sign": {"agree": 31, "disagree": 0, "too_close_to_tell": 4}, "on_each_pair's_order": {"agree": 533, "disagree": 4, "too_close_to_tell": 58}, "mean_difference": 0.0146, "mean_absolute_difference_as_percent_of_the_mean_size": 9.1, "mean_absolute_difference_in_changes_between_members_as_percent_of_their_mean_size": 16.8}, "optB88-vdW against rev-vdW-DF2": {"on_each_member's_sign": {"agree": 33, "disagree": 0, "too_close_to_tell": 2}, "on_each_pair's_order": {"agree": 525, "disagree": 0, "too_close_to_tell": 70}, "mean_difference": 0.054, "mean_absolute_difference_as_percent_of_the_mean_size": 10.7, "mean_absolute_difference_in_changes_between_members_as_percent_of_their_mean_size": 13.7}, "RPBE against rev-vdW-DF2": {"on_each_member's_sign": {"agree": 33, "disagree": 0, "too_close_to_tell": 2}, "on_each_pair's_order": {"agree": 493, "disagree": 19, "too_close_to_tell": 83}, "mean_difference": 0.0943, "mean_absolute_difference_as_percent_of_the_mean_size": 21.2, "mean_absolute_difference_in_changes_between_members_as_percent_of_their_mean_size": 29.8}}}]}